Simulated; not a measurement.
{"formula": "Nd2BC", "space_group": "C2/m", "property": "electric field gradients and quadrupole couplings", "method": {"name": "r²SCAN+rVV10", "program": "our DFT code", "known_error": "In our tests on 74 crystals, 83 quadrupole couplings of various elements lay typically 10% from the measured ones, and within 25% four times in five, though small ones can be far off."}, "notes": ["The gradients are for atoms at rest. Vzz is the tensor's principal value of largest size. A coupling is the size of eQVzz/h, for the isotope's tabulated quadrupole moment Q (Stone, IAEA, INDC(NDS)-0833, 2021). A site's number counts its element's sites in the structure's order.", "In our tests on five metals of lanthanides with 4f in the core, each relaxed in both codes, our DFT code's and VASP's gradients at atoms other than the lanthanide and Pt differed by up to a quarter, and small ones and their asymmetries by more.", "Any hyperfine field from the 4f moments of Nd is left out.", "The remaining notes are on the crystal's structure and ground state.", "Nd is calculated as trivalent, with its 4f electrons held in the core, so their moment and levels are left out. Its PAW file is pslibrary's, regenerated with an added f projector that was set by agreement with VASP."], "caution": "Some of these results are doubtful; see the notes after them.", "values": {"sites": {"Nd1": {"Vzz_1e21_V_per_m2": null}, "Nd2": {"Vzz_1e21_V_per_m2": null}, "B": {"Vzz_1e21_V_per_m2": -2.02, "asymmetry": 0.09, "Vzz_axis": "towards a neighbouring C", "isotope": "11B", "quadrupole_coupling_size_MHz": 1.99, "highest_NQR_line_MHz": 0.995}, "C": {"Vzz_1e21_V_per_m2": -2.28, "asymmetry": 0.03}}}, "structure": {"cell": {"a": 13.218, "b": 3.661, "c": 9.526, "beta": 131.16}, "sites": [["Nd", "4i", 0.0598, 0, 0.3595], ["Nd", "4i", 0.2931, 0, 0.8809], ["B", "4i", 0.4249, 0, 0.3922], ["C", "4i", 0.3735, 0, 0.1978]], "relaxed_in": "r²SCAN+rVV10", "starting_structure": "a calculated one from the Materials Project"}, "ground_state": {"method": "r²SCAN+rVV10", "program": "our DFT code", "energy_above_hull_meV_per_atom": 0, "magnetic_order_without_4f_moments": "none"}, "notes_on_the_results": {"notes": ["In 10²¹ V/m², Vzz comes out as −7.31 (asymmetry 0.69) at Nd1 and +9.69 (asymmetry 0.57) at Nd2. That isn't given as a value, since the 4f electrons are frozen as a round shell, which leaves out their own gradient.", "By Löwdin's projections, B's p orbital along the axis of Vzz holds 0.91 electrons, and the two across it 0.81 each on average. These counts move charge from anions to cations, so they compare only between sites with like neighbours, and to about 0.03 electron. In our tests an imbalance of under 0.2 electron followed the gradient poorly.", "At C, a coarser mesh of k-points may change the gradient by up to a quarter, or by 0.04 × 10²¹ V/m² where it is small."]}, "run_times": {"this_property": ["Our DFT code, r²SCAN+rVV10 single point with electric field gradients, 2 runs (8 atoms): 8 s (1,120 k-points) and 21 s (2,430 k-points) on 16 vCPUs (AMD EPYC).", "Our DFT code, r²SCAN+rVV10 single point (8 atoms, 540 k-points): 10 s on 16 vCPUs (AMD EPYC).", "Together these used 10 vCPU-minutes."]}}